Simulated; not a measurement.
{"series": "A molecule breaks one of a surface atom's bonds (the etchant: HCl; the surface: α-cristobalite SiO₂(101) with 4.9 single silanols per nm²; the site: 1; the bond: to *O (a back bond); the atom's end groups: Cl₂; the atom's bonds to the solid: 2; the earlier steps: 1 × HCl)", "what_changes": "the proton's relay", "about": "These values are gathered from the members' own records, and the series may have further members that aren't given here. A pair of members is compared in the methods that have both. The methods disagree on it if two put it in opposite orders, each by more than any stated margin, and it's otherwise too close to tell if one is within that margin. Signs are counted likewise. A percentage is null where the mean size is within the margin. Agreement between methods doesn't show that they're right.", "quantities": [{"quantity": "the reaction energy, in eV", "methods_and_checks": ["Plane-wave PAW DFT on slabs in VASP 6.6.1, with no zero-point terms. A learned potential proposed the structures, r²SCAN+rVV10 converged them, and any other method is a single point on those. Where 17 saddles from the same search were set against experiments, mostly for small molecules on silicon and metals, r²SCAN+rVV10's energy from the gas was off by 0.38 eV on average (70% of their mean size), and too low in 16. Against seven measured activation energies of eliminations from silanes, halodisilanes and germanes in the gas, r²SCAN+rVV10 with zero-point terms was off by 0.18 eV on average (8%), and missed our mark on the changes between like reactions (0.28 eV off, or about 100% of their mean size). On those molecules ωB97M-V (7%) and CCSD(T) (5%) met our marks. The highest step of one atom's removal didn't predict the measured activation energies of eight whole etches of Si and SiO₂, and missed our mark. Three of those, all by halogens or their atoms, had a stage for which no path to a stable product was found, and the other five were off by 0.8 eV on average (about 80%). These checks, and any counts of repeated searches, are from calculations in our DFT code, another code. The quickest 26 of 28 steps that were searched afresh in both codes had the same sort of outcome, though in one a search found only a part of the path. Their r²SCAN+rVV10 barriers and other energies differed by a mean 0.018 eV (under 2%), and by at most 0.05 eV but for two reaction energies (0.13 and 0.28 eV), whose searches probably found different products. The other 2 weren't compared. RPBE has no dispersion term, so can put a state that dispersion binds, as it does a large adsorbed molecule, far too high. The methods' agreement is therefore also counted without it. A value “on a cluster” is a hybrid's on the slab, corrected to the named method on a cluster that is cut from it, and so isn't independent of that hybrid's. A relay comes back unchanged, so it can't change this energy. Any differences here only show which forms of the surface and the product each case's search found."], "members": [{"member": "H₂O", "note": "Its own record lists a doubt. It's to the lowest product found, which is at another bond or site than the path. The path's own is +0.60 eV in r²SCAN+rVV10.", "r²SCAN+rVV10": -0.01, "HSE06-D3(BJ)": -0.02, "rev-vdW-DF2": -0.03, "RPBE": 0.19}, {"member": "none", "note": "It's to the lowest product found, which is at another bond or site than the path. The path's own is +0.70 eV in r²SCAN+rVV10.", "r²SCAN+rVV10": -0.01, "HSE06-D3(BJ)": -0.01, "rev-vdW-DF2": -0.03, "RPBE": 0.19}], "agreement": {"margin": 0.03, "all methods but RPBE": {"on_each_member's_sign": {"agree": 0, "disagree": 0, "too_close_to_tell": 2}, "on_each_pair's_order": {"agree": 0, "disagree": 0, "too_close_to_tell": 1}}, "all methods": {"on_each_member's_sign": {"agree": 0, "disagree": 0, "too_close_to_tell": 2}, "on_each_pair's_order": {"agree": 0, "disagree": 0, "too_close_to_tell": 1}}, "HSE06-D3(BJ) against r²SCAN+rVV10": {"on_each_member's_sign": {"agree": 0, "disagree": 0, "too_close_to_tell": 2}, "on_each_pair's_order": {"agree": 0, "disagree": 0, "too_close_to_tell": 1}, "mean_difference": -0.005, "mean_absolute_difference_as_percent_of_the_mean_size": null, "mean_absolute_difference_in_changes_between_members_as_percent_of_their_mean_size": null}, "rev-vdW-DF2 against r²SCAN+rVV10": {"on_each_member's_sign": {"agree": 0, "disagree": 0, "too_close_to_tell": 2}, "on_each_pair's_order": {"agree": 0, "disagree": 0, "too_close_to_tell": 1}, "mean_difference": -0.02, "mean_absolute_difference_as_percent_of_the_mean_size": null, "mean_absolute_difference_in_changes_between_members_as_percent_of_their_mean_size": null}, "RPBE against r²SCAN+rVV10": {"on_each_member's_sign": {"agree": 0, "disagree": 0, "too_close_to_tell": 2}, "on_each_pair's_order": {"agree": 0, "disagree": 0, "too_close_to_tell": 1}, "mean_difference": 0.2, "mean_absolute_difference_as_percent_of_the_mean_size": null, "mean_absolute_difference_in_changes_between_members_as_percent_of_their_mean_size": null}}}]}